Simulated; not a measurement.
{"formula": "Zn2HfO4", "space_group": "C2/m", "property": "spin–orbit splittings at the band edges", "method": {"name": "r²SCAN with spin–orbit coupling", "program": "dft", "known_error": "In our tests on 11 semiconductors with no atom heavier than tellurium, r²SCAN's split-off energies were typically 5% under the measured ones (in Carrier and Wei, arXiv:cond-mat/0403409), while its gaps are usually too narrow, and its spin splittings have had only one test against measurement (Sakano et al., arXiv:1205.3005)."}, "notes": ["The bands, and so the gap, were made self-consistent with spin–orbit coupling, with no atom moved.", "The crystal has an inversion, which with time reversal keeps every level twofold, so no band's spins are split.", "The remaining notes are on the crystal's structure and ground state.", "The gap in r²SCAN is typically 20 to 30% too narrow, by our tests."], "values": {"r²SCAN_gap_without_the_coupling_eV": 3.32, "r²SCAN_gap_with_the_coupling_eV": 3.32, "valence_top_at": "Γ", "conduction_bottom_at": "Γ", "valence_spin_splitting_meV": 0, "valence_spin_splitting_coefficient_α_eV_Å": 0, "conduction_spin_splitting_meV": 0, "conduction_spin_splitting_coefficient_α_eV_Å": 0}, "structure": {"cell": {"a": 11.036, "b": 3.248, "c": 5.208, "beta": 107.43}, "sites": [["Zn", "4i", 0.3345, 0, 0.4068], ["Hf", "2a", 0, 0, 0], ["O", "4i", 0.1448, 0, 0.3671], ["O", "4i", 0.4151, 0, 0.1344]], "relaxed_in": "r²SCAN", "starting_structure": "a calculated one from the Alexandria database"}, "ground_state": {"method": "r²SCAN", "program": "dft", "energy_above_hull_meV_per_atom": 68, "magnetic_order": "none"}, "notes_on_the_results": {"notes": ["Without the coupling, the valence edge at Γ has three levels within 134 meV. With it, the second pair of levels there lies 85 meV lower than the first, and the third 139 meV lower. The closest fit to one threefold level has a split-off energy of 33 meV. That doesn't count as a value, since unrelated levels can fit so small an energy by chance.", "Without the coupling, the conduction edge isn't a threefold level that lies clear of the other bands, so it gets no split-off energy."]}, "run_times": {"this_property": ["r²SCAN+SOC single point with band energies (7 atoms, 120 k-points, with a search for the band edges over many further k-points): 11 s on 16 vCPUs (Intel Xeon)."]}}